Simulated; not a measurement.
{"formula": "LiBaIn", "space_group": "I4/mmm", "property": "optical response and colour of a metal", "method": {"name": "r²SCAN", "program": "dft", "known_error": "In our tests on 21 metals, its reflectance near 633 nm missed the measured one by 4 percentage points in the median, but by 19 to 28 in copper, TiN and AuAl₂, and in an earlier test by 38 in VN."}, "notes": ["The spectrum is that of independent particles, without local fields or spin–orbit coupling. The free electrons' damping isn't calculated, but taken as 0.1 eV. The transitions between bands are smeared by 0.1 eV, and their lifetimes, which would smooth peaks and dips, are left out.", "A reflectance is a flat surface's at normal incidence, and the colour is that of its mirror reflection in daylight. They and ε are means over polarisations. The film is free-standing and has that mean ε, and the sunlight is AM1.5G. The sphere is far smaller than the wavelength, and a value for a range is a mean over photon energy.", "The lowest plasmon is taken as the first energy at which ε₁ rises through zero with an ε₂ under 2, or under 5 if that zero is sharp. The strongest peak of energy loss can lie far higher. Over 8 eV ε₁ often grazes zero, so the plasmon can be many eV wide, and another zero could have counted. Its energy hasn't been tested against measurement."], "caution": "The crystal's structure or ground state is in some doubt; see the notes after the results.", "values": {"unscreened_plasma_energy_of_free_electrons_eV": 2.14, "least_unscreened_plasma_energy_over_polarisations_eV": 0.74, "polarisation_of_plasmon_and_onset": "across c", "lowest_plasmon_eV": 9.24, "interband_onset_eV": null, "reflectance_percent": {"450 nm": 46, "550 nm": 57, "633 nm": 61, "650 nm": 59}, "permittivity_at_633_nm": {"ε1": -7.3, "ε2": 23}, "interband_ε2": {"0.5 eV": 16, "0.75 eV": 9.7, "1 eV": 18, "1.25 eV": 31, "1.5 eV": 18, "2 eV": 20, "3 eV": 6.5, "5 eV": 3.6}, "plasmonic_quality_−ε1/ε2_at_633_nm": 0.31, "colour_CIELAB": {"L*": 80, "a*": 3, "b*": 12, "C*": 12}, "sunlight_absorbed_by_an_opaque_piece_percent": 49, "daylight_through_a_10_nm_film_percent": 35, "width_of_hyperbolic_range_eV": 0.0, "absorption_of_a_small_sphere_in_water_um2_per_um3": {"400 to 700 nm": 26, "700 to 1350 nm": 5.7}, "mean_interband_ε2_from_800_to_2500_nm": 19}, "structure": {"cell": {"a": 5.085, "c": 15.594}, "sites": [["Li", "4c", 0, 0.5, 0], ["Ba", "4e", 0, 0, 0.171], ["In", "4e", 0, 0, 0.4059]], "relaxed_in": "r²SCAN", "starting_structure": "a guess, made by putting other elements into another crystal's structure, and relaxing or resizing it with learned potentials"}, "ground_state": {"method": "r²SCAN", "program": "dft", "energy_above_hull_meV_per_atom": 0, "magnetic_order": "none"}, "notes_on_the_results": {"notes": ["The free electrons' plasma energy is 2.14 eV (2.6 across c and 0.7 along c). The plasmon is given for light polarised across c, where the crystal conducts best. That polarisation's ε₁ first rises through zero at 0.83 eV, but with an ε₂ of 9.0 that is too damped to count as a plasmon. The lowest zero that is sharp, or has little loss, is the plasmon at 9.24 eV.", "Up to 8 eV, the mean ε₂ of the transitions between bands has local peaks of 31 at 1.2 eV and 26 at 1.9 eV. For light polarised across c, the ε₂ of the transitions between bands is already over 1 at 0.3 eV, the lowest energy that is looked at, so no onset is given. A clear window, in which it stays under 1 just above the plasmon, is looked for only where the plasmon lies under 5 eV.", "At 633 nm, by axis, ε is −3.3 + 20i across c and −15 + 30i along c. Depending on the polarisation, it reflects 57% across c and 70% along c, a contrast of 13 points.", "The absorption of a small sphere of it in water has no strong, clear peak between 0.5 and 5 eV, but rises to 127 μm² per μm³ by 5 eV. The sphere's plasmon needs ε₁ near −3.5 and a small ε₂.", "From 1.33 eV to 1.91 eV, ε₁ is negative for one polarisation and positive for another, and that is the widest of several such stretches. But to count as hyperbolic it has to be larger in size than ε₂ in both, and no such range is 0.05 eV wide. Within that stretch it comes nearest at 1.52 eV, where ε is 8.0 + 9.4i across c and −11 + 34i along c.", "The remaining notes are on the crystal's structure and ground state.", "Learned potentials relaxed some other structures of this formula and put them higher, and DFT didn't calculate them, so one may still be lower."]}, "run_times": {"this_property": ["r²SCAN single point with independent-particle optics (6 atoms, 288 k-points, 144-point k-mesh for the optics, 93 bands, k·p interpolation between the k-points): 45 s on 4 vCPUs (Intel Xeon)."]}}